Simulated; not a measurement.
{"formula": "CaAgAs", "space_group": "P6_3/mmc", "property": "refractive index and optical absorption", "method": {"name": "r²SCAN with spin–orbit coupling, by independent particles, with the shift that would give HSE06's gap without the coupling, and without excitons, local fields or phonons", "program": "dft"}, "notes": ["Optical spectrum by independent particles, in the DFT code with r²SCAN and spin–orbit coupling, on the structure that r²SCAN relaxed, without excitons, local fields or phonons. Each transition is smeared by 0.1 eV, which limits how well an onset is placed."], "caution": "Some of these results are doubtful; see the notes after them.", "structure": {"cell": {"a": 4.459, "c": 7.785}, "sites": [["Ca", "2a", 0, 0, 0], ["Ag", "2c", "1/3", "2/3", 0.25], ["As", "2d", "1/3", "2/3", 0.75]], "relaxed_in": "r²SCAN", "starting_structure": "a calculated one from the Open Quantum Materials Database"}, "values": {"refractive_index_at_589_nm": null, "onset_of_direct_absorption_at_1_per_μm_eV": null}, "ground_state": {"method": "r²SCAN", "program": "dft", "energy_above_hull_meV_per_atom": 42, "magnetic_order": "none"}, "notes_on_the_results": {"notes": ["Since the unshifted direct gap with the coupling is so narrow, none of the figures in these notes is given as a value.", "Every transition is moved up by 0.23 eV, which without the coupling would make the least direct gap 0.31 eV, as in HSE06. The coupling narrows r²SCAN's least direct gap by 0.05 eV, to 0.03 eV, which the shift makes 0.26 eV. It narrows r²SCAN's band gap by 0.04 eV, and the same change turns the 0.31 eV in HSE06 into 0.26 eV.", "Averaged over polarisations, absorption reaches 1 per μm (10⁴ cm⁻¹) at 0.26 eV, which is at the band gap of 0.26 eV, and 10 per μm at 0.26 eV. At 589 nm (2.10 eV) it is 14 per μm.", "Some polarisation reaches 1 per μm at 0.26 eV, and at 2.10 eV all of them do, a spread of 1.83 eV. By axis, it is first reached at 0.26 eV across c and 2.10 eV along c.", "Up to 7 eV, the mean ε₂, smoothed by 0.1 eV, has a peak of 22 at 3.1 eV.", "With the ions held, the mean permittivity is 39.21 in the static limit, for a long-wave index of 6.26 and a birefringence of 4.128. At 589 nm the mean refractive index is 4.00 (3.96 across c and 4.17 along c), with a birefringence of 0.206. That photon's energy lies above the direct gap, so the index there is the real part of a complex one, and can change fast with the wavelength. The mean index rises by 1.2984 from 656 to 486 nm, for an Abbe number of 2.3, which doesn't count, since the crystal absorbs at or near those wavelengths.", "Sunlight (AM1.5G) offers 69.0 mA/cm² above the band gap of 0.26 eV, of which a film 500 nm thick on a mirror, with no reflection at its front, absorbs 68.4. With only the radiative loss of a perfect absorber with that gap, the film's efficiency would be 3.4%.", "Without the coupling, by the same functional and shift, absorption would reach 1 per μm at 0.31 eV, which is at its band gap of 0.31 eV; the spread between polarisations would be 1.80 eV; at 589 nm the absorption would be 14 per μm and the index 4.03; the film's efficiency would be 5.3%.", "The shift exceeds the unshifted direct gap with the coupling, so the strength of the absorption near the edge is uncertain. With the coupling the unshifted direct gap is under 0.15 eV. In this sum one k-point at so narrow a gap stands for its whole cell of the mesh, or is missed, so the absorption near the edge and the permittivity can be out several times over.", "The remaining notes are on the crystal's structure and ground state.", "The crystal lies 42 meV per atom above another structure of this formula, a measured one (COD 7209305) in space group P-62m.", "In r²SCAN, a gap as narrow as this crystal's is often half the real one, or less."], "on_the_method": {"known_error": "Our tests don't cover a spectrum that fails its checks."}}, "run_times": {"this_property": ["r²SCAN single point (6 atoms, 75 k-points): 6 s on 4 vCPUs (Intel Xeon).", "HSE06 single point (6 atoms, 144 k-points): 14 s on 16 vCPUs (Intel Xeon).", "HSE06 single point with band energies, 2 runs (6 atoms, 144 k-points, bands at 3 k-points): 31 to 32 s each on 16 vCPUs (Intel Xeon).", "r²SCAN+SOC single point with band energies (6 atoms, 320 k-points, with a search for the band edges over many further k-points): 7 s on 16 vCPUs (Intel Xeon).", "r²SCAN+SOC ground state and band symmetries (6 atoms, 144 k-points): 45 s on 16 vCPUs (Intel Xeon).", "r²SCAN+SOC single point with independent-particle optics (6 atoms, 245 k-points, 30,625-point k-mesh for the optics, 160 bands): 13 min on 16 vCPUs (Intel Xeon).", "r²SCAN single point with independent-particle optics (6 atoms, 245 k-points, 30,625-point k-mesh for the optics, 80 bands): 71 s on 16 vCPUs (Intel Xeon).", "r²SCAN single point with independent-particle optics (6 atoms, 600 k-points, 80 bands, k·p interpolation between the k-points): 63 s on 4 vCPUs (Intel Xeon).", "Together these used 4.5 vCPU-hours."]}}